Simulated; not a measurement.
{"material": "MoIr on GaSb(110)", "family": "metallic compounds on III–V and II–VI semiconductors", "design": {"semiconductor": "GaSb", "face": "(110)", "contact": "MoIr"}, "name": "MoIr on GaSb(110)", "semiconductor": "GaSb", "semiconductor_face": "(110)", "contact": "MoIr", "contact_structure": "relaxed from COD 1523679", "contact_space_group": "Pmma", "spin": "none, so any magnetic order is left out", "terminating_element": null, "segregated_element": null, "method": "Periodic cells of alternating semiconductor and contact, each with two interfaces and its own orientation of the contact, which takes the strain. The learned potential PET-MAD chose each cell's endings and arrangement. Our DFT code then relaxed all but the semiconductor's middle in r²SCAN (PAW, 480 eV). A barrier joins r²SCAN's Fermi level to the bulk's HSE06 band edges through the electrostatic potential in that middle, with spin–orbit coupling in the valence edge. It and the interface energy are means of the cell's two interfaces. The interface energy is against the bulk semiconductor and the strained contact, whose strain energy is the learned potential's, at the chemical potentials given, which are in the middle of any range that is left free, and against the pure element for any added atoms. That with no reservoir has each cell at the potentials that favour it least, of those that the two crystals allow. A relaxation has settled once its forces are under 0.12 eV/Å and the next step promises under 0.03 eV, or once they are under 0.35 eV/Å and two steps have gained under 0.03 eV.", "check_against_measurements": {"summary": "This method failed its comparison with measurements on such contacts. Against 47 published barriers of cleanly laid contacts on III–V crystals, nearly all pure metals and two on an antimony-covered face, it was 0.30 eV off (root mean square), and 0.19 eV too low on average. The difference between two contacts on one crystal was 0.22 eV off, which is worse than the 0.17 eV of predicting none, though the difference between two semiconductors under one metal did beat that. These compounds, the ordered alloys and interface energies are unchecked. So these values are this method's, and aren't known to be a real contact's.", "properties": {}}, "notes": ["every interface is clean and at 0 K; the search lets the outer 3 to 4 Å of each crystal mix, which for a reactive metal can take up most or all of the contact, as that may be only 11 Å thick", "the search is short and can miss the lowest arrangement, and the barriers have no image lowering or band bending", "the k-mesh is shifted to leave out the zone's centre, so states at a band's very edge aren't sampled; a negative barrier means that the Fermi level lies in the band, and its size is rough", "VASP supplied the band edges' small steps from the k-mesh to the true extrema, and the spin–orbit shift"], "caution": "Some of these results are doubtful; see the notes after them.", "electron_barrier_eV": 0.25, "hole_barrier_eV": 0.29, "hse06_band_gap_eV": 0.54, "interface_energy_J_per_m2": 1.03, "interface_energy_with_no_reservoir_J_per_m2": 1.28, "values_are": "means over the cells", "cells_without_a_result": 0, "barrier_standard_error_eV": 0.1, "barrier_standard_error_is": "from the 0.14 eV by which such a contact's cells usually scatter", "chemical_potentials_against_the_elements_eV": {"Ga": -0.23, "Sb": -0.23, "Mo": -0.34, "Ir": -0.34}, "cells": [{"contact_face": "(100)", "contact_strains_percent": [3.0, -2.9], "area_angstrom2": 106.4, "formula": "Ga49Ir48Mo46Sb49", "electron_barrier_eV": 0.23, "hole_barrier_eV": 0.31, "interface_energy_J_per_m2": 1.16, "rough_electron_barriers_at_the_semiconductors_upper_and_lower_faces_from_the_field_in_its_middle_eV": [0.12, 0.33], "k_mesh": [4, 2, 1], "largest_force_eV_per_angstrom": 0.093, "relaxation_settled": true, "thickest_mixed_layer_angstrom": 0.2, "contact_atoms": 94, "contact_atoms_over_3.6_angstrom_from_the_semiconductors": 58, "structure_from_the_learned_potential": {"lattice_angstrom": [[4.336, 6.132, 0.0], [-13.008, 6.132, 0.0], [4.173, -4.851, 39.607]], "species": ["Mo", "Ir", "Ir", "Ir", "Ir", "Mo", "Ir", "Ir", "Mo", "Mo", "Mo", "Mo", "Mo", "Ir", "Ir", "Mo", "Mo", "Mo", "Mo", "Mo", "Ir", "Mo", "Ir", "Mo", "Mo", "Ir", "Ir", "Ir", "Ir", "Ga", "Ir", "Ir", "Ga", "Ga", "Ga", "Sb", "Sb", "Sb", "Sb", "Sb", "Sb", "Sb", "Ga", "Sb", "Ga", "Ga", "Ga", "Sb", "Ga", "Sb", "Sb", "Sb", "Ga", "Ga", "Ga", "Sb", "Sb", "Sb", "Sb", "Sb", "Ga", "Ga", "Ga", "Ga", "Sb", "Sb", "Sb", "Sb", "Ga", "Ga", "Ga", "Ga", "Sb", "Sb", "Sb", "Sb", "Ga", "Ga", "Ga", "Ga", "Sb", "Sb", "Sb", "Sb", "Ga", "Ga", "Ga", "Ga", "Sb", "Sb", "Sb", "Sb", "Ga", "Ga", "Ga", "Ga", "Sb", "Sb", "Sb", "Sb", "Ga", "Ga", "Ga", "Ga", "Sb", "Sb", "Ga", "Ga", "Ga", "Sb", "Ga", "Sb", "Ga", "Ga", "Ga", "Sb", "Sb", "Ga", "Sb", "Sb", "Sb", "Sb", "Sb", "Sb", "Ga", "Ga", "Ga", "Ga", "Ir", "Ir", "Ir", "Ir", "Ir", "Mo", "Ga", "Ir", "Mo", "Ir", "Mo", "Mo", "Mo", "Ir", "Mo", "Mo", "Mo", "Mo", "Mo", "Ir", "Ir", "Mo", "Mo", "Mo", "Ir", "Ir", "Mo", "Ir", "Ir", "Ir", "Ir", "Mo", "Mo", "Mo", "Mo", "Mo", "Mo", "Mo", "Mo", "Mo", "Ir", "Ir", "Ir", "Ir", "Ir", "Ir", "Ir", "Ir", "Ir", "Ir", "Ir", "Ir", "Ir", "Ir", "Ir", "Ir", "Mo", "Mo", "Mo", "Mo", "Mo", "Mo", "Mo", "Mo"], "cartesian_positions_angstrom": [[-11.541, 7.007, -16.514], [-9.707, 5.113, -16.464], [-4.228, 6.662, -16.468], [-6.951, 5.859, -16.466], [-8.056, 10.463, -16.467], [-8.836, 7.825, -16.488], [-0.464, 2.77, -16.465], [2.232, 3.543, -16.462], [-2.325, 4.729, -16.445], [3.027, 6.228, -16.46], [-6.148, 8.59, -16.44], [0.348, 5.516, -16.425], [-5.058, 3.966, -16.424], [-3.167, 2.031, -16.406], [-1.55, 7.43, -16.398], [-3.445, 9.36, -16.412], [-8.546, 6.253, -14.434], [-9.677, 10.776, -14.402], [-5.796, 6.962, -14.384], [0.655, 3.868, -14.374], [-3.88, 5.057, -14.332], [-1.993, 3.139, -14.322], [-0.069, 1.092, -14.302], [-3.132, 7.82, -14.304], [-4.731, 2.43, -14.273], [-1.237, 5.811, -14.197], [-10.424, 8.139, -14.202], [1.553, 6.521, -14.167], [-6.608, 4.355, -14.166], [-6.97, 11.475, -14.169], [-5.019, 9.776, -14.136], [-7.72, 8.923, -14.118], [-5.11, 5.252, -12.234], [-8.172, 4.857, -12.222], [0.259, 5.327, -12.196], [0.854, 2.274, -12.118], [-5.903, 8.377, -12.089], [-8.981, 7.711, -12.036], [-2.99, 1.973, -12.018], [-1.775, 7.505, -11.94], [-8.686, 10.973, -10.099], [-4.446, 4.645, -9.72], [-2.231, 3.161, -9.681], [0.025, 4.598, -9.664], [-10.708, 9.266, -9.692], [-6.565, 9.456, -9.655], [-2.097, 9.025, -9.647], [-8.525, 4.505, -9.627], [-8.675, 12.152, -7.709], [-6.518, 7.741, -7.624], [-10.854, 7.625, -7.612], [-2.141, 1.526, -7.596], [-8.641, 6.194, -7.555], [-4.399, 6.178, -7.55], [0.028, 6.163, -7.541], [-2.167, 7.58, -7.5], [-8.672, 4.599, -5.42], [-4.336, 4.599, -5.42], [-8.672, 10.731, -5.42], [0.0, 4.599, -5.42], [-6.504, 9.198, -5.42], [-6.504, 3.066, -5.42], [-10.84, 9.198, -5.42], [-2.168, 3.066, -5.42], [-6.504, 7.665, -3.252], [-2.168, 7.665, -3.252], [-10.84, 7.665, -3.252], [-2.168, 1.533, -3.252], [-8.672, 6.132, -3.252], [-4.336, 6.132, -3.252], [0.0, 0.0, -3.252], [0.0, 6.132, -3.252], [-8.672, 4.599, -1.084], [-4.336, 4.599, -1.084], [-8.672, 10.731, -1.084], [0.0, 4.599, -1.084], [-6.504, 9.198, -1.084], [-6.504, 3.066, -1.084], [-10.84, 9.198, -1.084], [-2.168, 3.066, -1.084], [-6.504, 7.665, 1.084], [-2.168, 7.665, 1.084], [-10.84, 7.665, 1.084], [-2.168, 1.533, 1.084], [-8.672, 6.132, 1.084], [-4.336, 6.132, 1.084], [-13.008, 6.132, 1.084], [0.0, 6.132, 1.084], [-8.672, 4.599, 3.252], [-4.336, 4.599, 3.252], [-8.672, 10.731, 3.252], [0.0, 4.599, 3.252], [-6.504, 9.198, 3.252], [-6.504, 3.066, 3.252], [2.168, 3.066, 3.252], [-2.168, 3.066, 3.252], [-6.504, 7.665, 5.42], [-2.168, 7.665, 5.42], [-10.84, 7.665, 5.42], [-2.168, 1.533, 5.42], [-8.672, 6.132, 5.42], [-4.336, 6.132, 5.42], [-13.008, 6.132, 5.42], [0.0, 6.132, 5.42], [-8.65, 10.666, 7.527], [-0.036, 4.546, 7.551], [2.151, 3.085, 7.562], [-6.445, 9.225, 7.569], [-6.522, 3.102, 7.59], [-4.33, 4.575, 7.61], [-2.184, 3.01, 7.627], [-8.66, 4.677, 7.635], [-8.629, 12.19, 9.63], [-0.119, 6.068, 9.676], [-8.673, 6.363, 9.715], [-2.186, 1.347, 9.748], [-2.235, 7.651, 9.76], [-4.388, 6.076, 9.783], [-10.94, 7.773, 9.779], [-6.416, 7.788, 9.817], [-0.608, 4.767, 11.998], [-8.157, 11.079, 12.029], [-4.735, 4.687, 12.088], [-8.47, 5.306, 12.145], [-1.169, 7.968, 12.156], [-6.282, 9.015, 12.187], [1.45, 2.525, 12.244], [-1.706, 1.968, 12.254], [-6.574, 4.847, 14.094], [-1.156, 6.465, 14.135], [-4.958, 10.037, 14.152], [-0.051, 1.783, 14.206], [-7.703, 9.419, 14.23], [-11.133, 5.988, 14.286], [-3.042, 8.334, 14.295], [1.555, 7.192, 14.285], [-1.954, 3.766, 14.333], [-3.864, 5.7, 14.318], [0.793, 4.508, 14.35], [3.443, 5.231, 14.354], [-4.562, 3.019, 14.353], [-10.356, 8.706, 14.343], [-8.504, 6.795, 14.387], [-5.793, 7.444, 14.387], [-6.48, 10.552, 16.407], [-1.615, 2.126, 16.419], [-8.134, 5.155, 16.414], [-12.717, 6.354, 16.427], [-0.802, 4.852, 16.437], [-0.008, 7.498, 16.451], [1.082, 2.887, 16.459], [-9.211, 9.799, 16.475], [-6.226, 3.301, 16.443], [-7.314, 7.899, 16.472], [-5.454, 5.93, 16.488], [-3.492, 4.079, 16.485], [-4.597, 8.622, 16.472], [1.896, 5.603, 16.494], [-10.034, 7.109, 16.497], [-2.671, 6.744, 16.531], [-4.692, 2.941, 18.684], [-3.051, 8.313, 18.684], [-1.96, 3.704, 18.712], [-11.19, 5.999, 18.721], [-5.765, 7.542, 18.687], [3.45, 5.25, 18.718], [-8.479, 6.767, 18.7], [0.742, 4.478, 18.713], [-3.872, 5.642, 18.691], [-6.596, 4.871, 18.696], [-1.149, 6.406, 18.71], [-10.376, 8.713, 18.71], [-4.961, 10.243, 18.691], [-0.076, 1.809, 18.706], [-7.664, 9.485, 18.701], [1.548, 7.188, 18.714], [-3.51, 4.037, 20.898], [-6.232, 3.27, 20.909], [-0.806, 4.799, 20.923], [-10.024, 7.111, 20.919], [-4.607, 8.626, 20.91], [-12.726, 6.337, 20.924], [-7.323, 7.866, 20.907], [1.904, 5.566, 20.922], [-5.415, 5.961, 20.917], [-8.138, 5.203, 20.907], [-2.713, 6.729, 20.908], [1.1, 2.915, 20.912], [-6.503, 10.559, 20.911], [-1.615, 2.141, 20.916], [-9.202, 9.8, 20.912], [0.001, 7.498, 20.937]]}, "structure_relaxed_in_r2scan": {"lattice_angstrom": [[4.336, 6.132, 0.0], [-13.008, 6.132, 0.0], [4.165, -4.809, 39.588]], "species": ["Mo", "Ir", "Ir", "Ir", "Ir", "Mo", "Ir", "Ir", "Mo", "Mo", "Mo", "Mo", "Mo", "Ir", "Ir", "Mo", "Mo", "Mo", "Mo", "Mo", "Ir", "Mo", "Ir", "Mo", "Mo", "Ir", "Ir", "Ir", "Ir", "Ga", "Ir", "Ir", "Ga", "Ga", "Ga", "Sb", "Sb", "Sb", "Sb", "Sb", "Sb", "Sb", "Ga", "Sb", "Ga", "Ga", "Ga", "Sb", "Ga", "Sb", "Sb", "Sb", "Ga", "Ga", "Ga", "Sb", "Sb", "Sb", "Sb", "Sb", "Ga", "Ga", "Ga", "Ga", "Sb", "Sb", "Sb", "Sb", "Ga", "Ga", "Ga", "Ga", "Sb", "Sb", "Sb", "Sb", "Ga", "Ga", "Ga", "Ga", "Sb", "Sb", "Sb", "Sb", "Ga", "Ga", "Ga", "Ga", "Sb", "Sb", "Sb", "Sb", "Ga", "Ga", "Ga", "Ga", "Sb", "Sb", "Sb", "Sb", "Ga", "Ga", "Ga", "Ga", "Sb", "Sb", "Ga", "Ga", "Ga", "Sb", "Ga", "Sb", "Ga", "Ga", "Ga", "Sb", "Sb", "Ga", "Sb", "Sb", "Sb", "Sb", "Sb", "Sb", "Ga", "Ga", "Ga", "Ga", "Ir", "Ir", "Ir", "Ir", "Ir", "Mo", "Ga", "Ir", "Mo", "Ir", "Mo", "Mo", "Mo", "Ir", "Mo", "Mo", "Mo", "Mo", "Mo", "Ir", "Ir", "Mo", "Mo", "Mo", "Ir", "Ir", "Mo", "Ir", "Ir", "Ir", "Ir", "Mo", "Mo", "Mo", "Mo", "Mo", "Mo", "Mo", "Mo", "Mo", "Ir", "Ir", "Ir", "Ir", "Ir", "Ir", "Ir", "Ir", "Ir", "Ir", "Ir", "Ir", "Ir", "Ir", "Ir", "Ir", "Mo", "Mo", "Mo", "Mo", "Mo", "Mo", "Mo", "Mo"], "cartesian_positions_angstrom": [[-11.537, 6.994, -16.465], [-9.694, 5.129, -16.492], [-4.211, 6.678, -16.501], [-6.932, 5.883, -16.478], [-8.063, 10.429, -16.512], [-8.838, 7.8, -16.462], [-0.444, 2.81, -16.471], [2.24, 3.575, -16.462], [-2.323, 4.71, -16.44], [3.069, 6.228, -16.442], [-6.135, 8.579, -16.423], [0.355, 5.493, -16.413], [-5.037, 3.959, -16.407], [-3.14, 2.035, -16.437], [-1.527, 7.446, -16.451], [-3.426, 9.348, -16.4], [-8.548, 6.215, -14.437], [-9.613, 10.789, -14.412], [-5.735, 6.968, -14.405], [0.656, 3.866, -14.343], [-3.857, 5.078, -14.312], [-2.016, 3.134, -14.323], [-0.082, 1.15, -14.296], [-3.074, 7.817, -14.337], [-4.714, 2.428, -14.326], [-1.198, 5.824, -14.245], [-10.404, 8.19, -14.219], [1.553, 6.514, -14.178], [-6.588, 4.386, -14.124], [-6.952, 11.458, -14.216], [-4.994, 9.732, -14.169], [-7.691, 8.892, -14.15], [-5.113, 5.398, -12.231], [-8.202, 4.849, -12.219], [0.237, 5.368, -12.187], [0.934, 2.232, -12.101], [-5.937, 8.388, -12.083], [-8.953, 7.666, -12.058], [-2.996, 1.955, -12.004], [-1.689, 7.628, -11.949], [-8.739, 10.942, -10.104], [-4.448, 4.671, -9.732], [-2.25, 3.173, -9.66], [-0.007, 4.626, -9.657], [-10.795, 9.275, -9.66], [-6.592, 9.448, -9.647], [-2.096, 9.059, -9.606], [-8.557, 4.5, -9.628], [-8.693, 12.132, -7.713], [-6.536, 7.733, -7.608], [-10.877, 7.611, -7.6], [-2.148, 1.521, -7.582], [-8.651, 6.179, -7.561], [-4.415, 6.174, -7.548], [0.006, 6.17, -7.527], [-2.184, 7.582, -7.479], [-8.672, 4.599, -5.42], [-4.336, 4.599, -5.42], [-8.672, 10.731, -5.42], [0.0, 4.599, -5.42], [-6.504, 9.198, -5.42], [-6.504, 3.066, -5.42], [-10.84, 9.198, -5.42], [-2.168, 3.066, -5.42], [-6.504, 7.665, -3.252], [-2.168, 7.665, -3.252], [-10.84, 7.665, -3.252], [-2.168, 1.533, -3.252], [-8.672, 6.132, -3.252], [-4.336, 6.132, -3.252], [0.0, 0.0, -3.252], [0.0, 6.132, -3.252], [-8.672, 4.599, -1.084], [-4.336, 4.599, -1.084], [-8.672, 10.731, -1.084], [0.0, 4.599, -1.084], [-6.504, 9.198, -1.084], [-6.504, 3.066, -1.084], [-10.84, 9.198, -1.084], [-2.168, 3.066, -1.084], [-6.504, 7.665, 1.084], [-2.168, 7.665, 1.084], [-10.84, 7.665, 1.084], [-2.168, 1.533, 1.084], [-8.672, 6.132, 1.084], [-4.336, 6.132, 1.084], [-13.008, 6.132, 1.084], [0.0, 6.132, 1.084], [-8.672, 4.599, 3.252], [-4.336, 4.599, 3.252], [-8.672, 10.731, 3.252], [0.0, 4.599, 3.252], [-6.504, 9.198, 3.252], [-6.504, 3.066, 3.252], [2.168, 3.066, 3.252], [-2.168, 3.066, 3.252], [-6.504, 7.665, 5.42], [-2.168, 7.665, 5.42], [-10.84, 7.665, 5.42], [-2.168, 1.533, 5.42], [-8.672, 6.132, 5.42], [-4.336, 6.132, 5.42], [-13.008, 6.132, 5.42], [0.0, 6.132, 5.42], [-8.652, 10.655, 7.521], [-0.036, 4.526, 7.529], [2.151, 3.052, 7.586], [-6.435, 9.224, 7.57], [-6.531, 3.1, 7.594], [-4.333, 4.571, 7.592], [-2.196, 2.992, 7.633], [-8.659, 4.696, 7.639], [-8.649, 12.197, 9.62], [-0.139, 6.052, 9.644], [-8.679, 6.399, 9.722], [-2.213, 1.341, 9.752], [-2.24, 7.645, 9.748], [-4.415, 6.071, 9.763], [-10.956, 7.788, 9.837], [-6.411, 7.802, 9.81], [-0.66, 4.753, 11.951], [-8.085, 11.096, 12.02], [-4.764, 4.662, 12.068], [-8.41, 5.317, 12.153], [-1.218, 7.977, 12.166], [-6.212, 9.109, 12.176], [1.316, 2.702, 12.242], [-1.687, 2.021, 12.237], [-6.552, 4.86, 14.116], [-1.148, 6.437, 14.111], [-4.936, 10.081, 14.202], [-0.049, 1.748, 14.19], [-7.684, 9.402, 14.226], [-11.148, 5.991, 14.313], [-3.044, 8.323, 14.285], [1.593, 7.172, 14.253], [-1.935, 3.728, 14.342], [-3.864, 5.648, 14.31], [0.795, 4.527, 14.342], [3.466, 5.223, 14.354], [-4.579, 2.986, 14.368], [-10.355, 8.667, 14.295], [-8.517, 6.81, 14.391], [-5.756, 7.466, 14.375], [-6.5, 10.54, 16.392], [-1.61, 2.105, 16.402], [-8.12, 5.149, 16.398], [-12.72, 6.317, 16.458], [-0.796, 4.814, 16.441], [0.017, 7.489, 16.409], [1.106, 2.89, 16.413], [-9.2, 9.798, 16.429], [-6.202, 3.29, 16.467], [-7.305, 7.852, 16.47], [-5.43, 5.932, 16.45], [-3.477, 4.034, 16.474], [-4.605, 8.592, 16.475], [1.9, 5.556, 16.499], [-10.021, 7.06, 16.498], [-2.695, 6.743, 16.501], [-4.687, 2.952, 18.686], [-3.045, 8.328, 18.726], [-1.951, 3.717, 18.726], [-11.18, 6.013, 18.736], [-5.752, 7.567, 18.695], [3.458, 5.264, 18.735], [-8.469, 6.777, 18.722], [0.747, 4.497, 18.73], [-3.861, 5.659, 18.642], [-6.578, 4.888, 18.676], [-1.153, 6.415, 18.654], [-10.373, 8.718, 18.661], [-4.952, 10.252, 18.658], [-0.069, 1.817, 18.661], [-7.663, 9.487, 18.656], [1.547, 7.199, 18.673], [-3.513, 4.031, 20.884], [-6.238, 3.273, 20.945], [-0.797, 4.814, 20.919], [-10.022, 7.12, 20.931], [-4.594, 8.639, 20.926], [-12.721, 6.346, 20.937], [-7.311, 7.872, 20.918], [1.91, 5.577, 20.937], [-5.414, 5.972, 20.892], [-8.14, 5.214, 20.854], [-2.71, 6.736, 20.844], [1.103, 2.925, 20.853], [-6.501, 10.562, 20.858], [-1.623, 2.147, 20.869], [-9.197, 9.808, 20.85], [-0.006, 7.502, 20.895]]}}, {"contact_face": "(101)", "contact_strains_percent": [4.8, -6.3], "area_angstrom2": 53.2, "formula": "Ga28Ir30Mo24Sb24", "electron_barrier_eV": 0.27, "hole_barrier_eV": 0.27, "interface_energy_J_per_m2": 0.89, "k_mesh": [4, 4, 1], "largest_force_eV_per_angstrom": 0.052, "relaxation_settled": true, "thickest_mixed_layer_angstrom": 0.0, "contact_atoms": 54, "contact_atoms_over_3.6_angstrom_from_the_semiconductors": 35, "structure_from_the_learned_potential": {"lattice_angstrom": [[0.0, 6.132, 0.0], [-8.672, 0.0, 0.0], [2.03, 1.38, 41.343]], "species": ["Mo", "Mo", "Mo", "Mo", "Mo", "Mo", "Ir", "Ir", "Ir", "Ir", "Ir", "Ir", "Ga", "Ga", "Ga", "Ga", "Sb", "Sb", "Sb", "Sb", "Ga", "Ga", "Ga", "Ga", "Sb", "Sb", "Sb", "Sb", "Ga", "Ga", "Sb", "Sb", "Ga", "Ga", "Sb", "Sb", "Ga", "Ga", "Sb", "Sb", "Ga", "Ga", "Sb", "Sb", "Ga", "Ga", "Sb", "Sb", "Ga", "Ga", "Sb", "Ga", "Sb", "Ga", "Ga", "Sb", "Ga", "Sb", "Sb", "Sb", "Ga", "Ga", "Ga", "Ga", "Ir", "Ir", "Ir", "Ir", "Ir", "Ir", "Mo", "Mo", "Mo", "Mo", "Mo", "Mo", "Ir", "Ir", "Ir", "Ir", "Ir", "Ir", "Mo", "Mo", "Mo", "Mo", "Mo", "Mo", "Ir", "Ir", "Ir", "Ir", "Ir", "Ir", "Mo", "Mo", "Mo", "Mo", "Mo", "Mo", "Ir", "Ir", "Ir", "Ir", "Ir", "Ir"], "cartesian_positions_angstrom": [[-2.935, 4.214, -15.952], [-5.753, 4.214, -15.95], [-0.009, 4.242, -15.951], [-0.012, 1.711, -15.688], [-5.797, 1.678, -15.657], [-2.886, 1.678, -15.657], [-4.344, 5.921, -14.434], [-7.249, 5.92, -14.394], [-1.442, 5.919, -14.394], [-7.2, 3.136, -13.832], [-1.491, 3.141, -13.828], [-4.346, 2.928, -13.743], [-0.012, 1.346, -12.859], [-5.732, 4.874, -12.596], [-2.962, 4.88, -12.59], [-0.008, 4.757, -12.49], [-5.982, 1.6, -11.92], [-2.698, 1.608, -11.914], [-4.327, 4.739, -9.902], [0.004, 4.563, -9.816], [-6.435, 3.103, -9.675], [-2.228, 3.097, -9.667], [0.004, 6.146, -7.615], [-4.334, 6.135, -7.607], [-6.491, 1.525, -7.567], [-2.175, 1.521, -7.561], [-4.336, 4.599, -5.42], [0.0, 4.599, -5.42], [-2.168, 3.066, -5.42], [-6.504, 3.066, -5.42], [-2.168, 1.533, -3.252], [-6.504, 1.533, -3.252], [0.0, 0.0, -3.252], [-4.336, 0.0, -3.252], [0.0, 4.599, -1.084], [-4.336, 4.599, -1.084], [-6.504, 3.066, -1.084], [-2.168, 3.066, -1.084], [-6.504, 1.533, 1.084], [-2.168, 1.533, 1.084], [-4.336, 0.0, 1.084], [0.0, 0.0, 1.084], [-4.336, 4.599, 3.252], [0.0, 4.599, 3.252], [-2.168, 3.066, 3.252], [-6.504, 3.066, 3.252], [-2.168, 1.533, 5.42], [-6.504, 1.533, 5.42], [0.0, 0.0, 5.42], [-4.336, 0.0, 5.42], [-0.01, 4.568, 7.566], [-2.194, 3.085, 7.58], [-4.33, 4.615, 7.594], [-6.481, 3.073, 7.611], [-0.103, 0.139, 9.569], [-6.441, 1.466, 9.744], [-4.213, 5.956, 9.878], [-2.239, 1.756, 9.894], [-0.917, 4.894, 11.927], [-6.564, 4.867, 11.95], [-3.752, 4.943, 12.162], [-6.652, 2.045, 12.38], [-0.898, 2.064, 12.447], [-3.723, 2.1, 12.484], [-8.108, 0.328, 13.608], [-5.208, 0.366, 13.67], [-2.311, 0.322, 13.686], [-8.106, 3.666, 14.022], [-5.206, 3.655, 14.032], [-2.321, 3.649, 14.082], [-6.692, 1.79, 15.438], [-0.849, 1.784, 15.452], [-3.736, 1.784, 15.463], [-6.664, 5.385, 15.725], [-0.849, 5.38, 15.754], [-3.77, 5.378, 15.757], [-2.307, 3.516, 16.955], [-5.217, 3.509, 16.943], [-8.093, 3.513, 16.955], [-2.313, 0.877, 17.506], [-5.217, 0.877, 17.496], [-8.092, 0.878, 17.509], [-3.764, 5.1, 18.648], [-6.649, 5.097, 18.65], [-0.867, 5.099, 18.654], [-3.764, 2.57, 19.123], [-6.649, 2.571, 19.13], [-0.868, 2.569, 19.13], [-2.317, 0.666, 20.294], [-5.208, 0.667, 20.296], [-8.094, 0.667, 20.299], [-2.317, 4.19, 20.797], [-5.208, 4.192, 20.795], [-8.094, 4.192, 20.796], [-3.763, 2.29, 21.961], [-6.649, 2.289, 21.974], [-0.865, 2.29, 21.961], [-3.76, 5.889, 22.435], [-6.65, 5.888, 22.442], [-0.87, 5.889, 22.434], [-2.316, 3.985, 23.608], [-5.202, 3.987, 23.598], [-8.102, 3.987, 23.596], [-2.315, 1.354, 24.1], [-5.194, 1.342, 24.132], [-8.107, 1.341, 24.131]]}, "structure_relaxed_in_r2scan": {"lattice_angstrom": [[0.0, 6.132, 0.0], [-8.672, 0.0, 0.0], [1.996, 1.339, 41.327]], "species": ["Mo", "Mo", "Mo", "Mo", "Mo", "Mo", "Ir", "Ir", "Ir", "Ir", "Ir", "Ir", "Ga", "Ga", "Ga", "Ga", "Sb", "Sb", "Sb", "Sb", "Ga", "Ga", "Ga", "Ga", "Sb", "Sb", "Sb", "Sb", "Ga", "Ga", "Sb", "Sb", "Ga", "Ga", "Sb", "Sb", "Ga", "Ga", "Sb", "Sb", "Ga", "Ga", "Sb", "Sb", "Ga", "Ga", "Sb", "Sb", "Ga", "Ga", "Sb", "Ga", "Sb", "Ga", "Ga", "Sb", "Ga", "Sb", "Sb", "Sb", "Ga", "Ga", "Ga", "Ga", "Ir", "Ir", "Ir", "Ir", "Ir", "Ir", "Mo", "Mo", "Mo", "Mo", "Mo", "Mo", "Ir", "Ir", "Ir", "Ir", "Ir", "Ir", "Mo", "Mo", "Mo", "Mo", "Mo", "Mo", "Ir", "Ir", "Ir", "Ir", "Ir", "Ir", "Mo", "Mo", "Mo", "Mo", "Mo", "Mo", "Ir", "Ir", "Ir", "Ir", "Ir", "Ir"], "cartesian_positions_angstrom": [[-2.959, 4.256, -15.908], [-5.737, 4.253, -15.906], [-0.01, 4.271, -15.876], [-0.012, 1.744, -15.643], [-5.822, 1.709, -15.644], [-2.876, 1.71, -15.644], [-4.348, 5.996, -14.451], [-7.248, 5.968, -14.397], [-1.45, 5.97, -14.393], [-7.172, 3.199, -13.848], [-1.523, 3.198, -13.848], [-4.348, 2.89, -13.775], [-0.009, 1.397, -12.86], [-5.715, 4.959, -12.582], [-2.984, 4.953, -12.579], [-0.012, 4.814, -12.495], [-6.014, 1.648, -11.894], [-2.681, 1.646, -11.897], [-4.336, 4.717, -9.887], [-0.004, 4.583, -9.808], [-6.463, 3.102, -9.654], [-2.212, 3.098, -9.654], [0.0, 6.141, -7.616], [-4.336, 6.139, -7.606], [-6.499, 1.521, -7.558], [-2.172, 1.52, -7.557], [-4.336, 4.599, -5.42], [0.0, 4.599, -5.42], [-2.168, 3.066, -5.42], [-6.504, 3.066, -5.42], [-2.168, 1.533, -3.252], [-6.504, 1.533, -3.252], [0.0, 0.0, -3.252], [-4.336, 0.0, -3.252], [0.0, 4.599, -1.084], [-4.336, 4.599, -1.084], [-6.504, 3.066, -1.084], [-2.168, 3.066, -1.084], [-6.504, 1.533, 1.084], [-2.168, 1.533, 1.084], [-4.336, 0.0, 1.084], [0.0, 0.0, 1.084], [-4.336, 4.599, 3.252], [0.0, 4.599, 3.252], [-2.168, 3.066, 3.252], [-6.504, 3.066, 3.252], [-2.168, 1.533, 5.42], [-6.504, 1.533, 5.42], [0.0, 0.0, 5.42], [-4.336, 0.0, 5.42], [0.022, 4.556, 7.553], [-2.17, 3.072, 7.586], [-4.304, 4.628, 7.588], [-6.446, 3.062, 7.62], [-0.032, 0.167, 9.515], [-6.398, 1.506, 9.802], [-4.158, 5.983, 9.871], [-2.159, 1.742, 9.907], [-0.986, 4.893, 11.93], [-6.612, 4.85, 11.941], [-3.799, 4.9, 12.14], [-6.692, 2.005, 12.465], [-0.962, 2.025, 12.528], [-3.76, 2.054, 12.609], [-8.147, 0.25, 13.702], [-5.251, 0.271, 13.729], [-2.353, 0.229, 13.743], [-8.15, 3.623, 13.987], [-5.242, 3.625, 14.02], [-2.356, 3.63, 14.118], [-6.7, 1.786, 15.407], [-0.904, 1.78, 15.422], [-3.799, 1.778, 15.444], [-6.707, 5.359, 15.744], [-0.887, 5.349, 15.758], [-3.815, 5.352, 15.751], [-2.351, 3.477, 17.022], [-5.254, 3.473, 17.021], [-8.132, 3.467, 17.022], [-2.35, 0.839, 17.477], [-5.255, 0.838, 17.472], [-8.133, 0.839, 17.47], [-3.8, 5.083, 18.692], [-6.694, 5.082, 18.676], [-0.905, 5.084, 18.69], [-3.8, 2.557, 19.12], [-6.688, 2.558, 19.122], [-0.912, 2.558, 19.121], [-2.354, 0.657, 20.326], [-5.247, 0.655, 20.323], [-8.133, 0.657, 20.324], [-2.356, 4.171, 20.792], [-5.247, 4.167, 20.786], [-8.131, 4.168, 20.783], [-3.807, 2.269, 21.994], [-6.69, 2.264, 22.008], [-0.897, 2.27, 21.999], [-3.791, 5.873, 22.429], [-6.691, 5.879, 22.411], [-0.914, 5.874, 22.428], [-2.353, 3.977, 23.646], [-5.248, 3.986, 23.644], [-8.128, 3.985, 23.644], [-2.354, 1.338, 24.073], [-5.246, 1.316, 24.1], [-8.131, 1.317, 24.104]]}}], "notes_on_the_results": {"notes": ["at electron barriers under 0.20 eV the Fermi level is inside r²SCAN's own conduction band, whose electrons may hold the barrier up", "the search could add or remove atoms at the chemical potentials given, as if from a reservoir, and the interface energy includes what that gained; had the two crystals been their only source, with pure elements left over, the same cells would give 1.28 J/m², or less if those elements reacted in turn", "the calculated gap is 0.2 to 0.4 eV narrower than the measured one"]}, "run_times": ["structure search with the learned potential PET-MAD, 4 runs (106 to 207 atoms): 601 to 1,311 s each on 16 vCPUs (AMD EPYC).", "r²SCAN relaxation in our DFT code (192 atoms): 515 s on 60 vCPUs (AMD EPYC).", "r²SCAN single point in our DFT code (192 atoms): 341 s on 60 vCPUs (AMD EPYC).", "r²SCAN relaxation in our DFT code (106 atoms): 369 s on 16 vCPUs (Intel Xeon).", "r²SCAN single point in our DFT code (106 atoms): 244 s on 16 vCPUs (Intel Xeon)."]}